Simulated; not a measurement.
{"formula": "Ag6AlSb", "space_group": "P4/mmm", "property": "electric field gradients and quadrupole couplings", "method": {"name": "r²SCAN", "program": "dft", "known_error": "In our tests on 74 crystals, 83 quadrupole couplings of various elements lay typically 10% from the measured ones, and within 25% four times in five, though small ones can be far off."}, "notes": ["The gradients are for atoms at rest. Vzz is the tensor's principal value of largest size. A coupling is the size of eQVzz/h, for the isotope's tabulated quadrupole moment Q (Stone, IAEA, INDC(NDS)-0833, 2021). A site's number counts its element's sites in the structure's order.", "Spin–orbit coupling is left out, which can move the gradients at and beside Sb. In our tests it moved some heavy elements' by next to nothing, and Bi's in Bi₂Se₃ by over half."], "caution": "Some of these results are doubtful; see the notes after them.", "structure": {"cell": {"a": 4.131, "c": 8.447}, "sites": [["Ag", "1a", 0, 0, 0], ["Ag", "1b", 0, 0, 0.5], ["Ag", "4i", 0, 0.5, 0.2332], ["Al", "1c", 0.5, 0.5, 0], ["Sb", "1d", 0.5, 0.5, 0.5]], "relaxed_in": "r²SCAN", "starting_structure": "a calculated one from the Alexandria database"}, "values": {"sites": {"Ag1": {"Vzz_1e21_V_per_m2": -4.63, "asymmetry": 0.0}, "Ag2": {"Vzz_1e21_V_per_m2": 1.12, "asymmetry": 0.0}, "Ag3": {"Vzz_1e21_V_per_m2": -2.56, "asymmetry": 0.15}, "Al": {"Vzz_1e21_V_per_m2": -0.45, "asymmetry": 0.0, "isotope": "27Al", "quadrupole_coupling_size_MHz": 1.61, "highest_NQR_line_MHz": 0.483}, "Sb": {"Vzz_1e21_V_per_m2": 4.08, "asymmetry": 0.0, "Vzz_axis": "along c", "isotope": "121Sb", "quadrupole_coupling_size_MHz": 53.5, "highest_NQR_line_MHz": 16.1}}}, "ground_state": {"method": "r²SCAN", "program": "dft", "energy_above_hull_meV_per_atom": 84, "magnetic_order": "none"}, "notes_on_the_results": {"notes": ["By Löwdin's projections, Sb's p orbital along the axis of Vzz holds 1.30 electrons, and the two across it 1.32 each on average. These counts move charge from anions to cations, so they compare only between sites with like neighbours, and to about 0.03 electron. In our tests an imbalance of under 0.2 electron followed the gradient poorly.", "At Ag1, Ag2, Ag3 and Al, a coarser mesh of k-points may change the gradient by up to a quarter, or by 0.04 × 10²¹ V/m² where it is small."]}, "run_times": {"this_property": ["r²SCAN single point with electric field gradients (8 atoms, 2,700 k-points): 14 s on 16 vCPUs (AMD EPYC).", "r²SCAN single point with electric field gradients (8 atoms, 1,210 k-points): 24 s on 4 vCPUs (AMD EPYC).", "r²SCAN single point (8 atoms, 576 k-points): 22 s on 4 vCPUs (AMD EPYC).", "Together these used 6.8 vCPU-minutes."]}}